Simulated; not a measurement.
{"formula": "AlTi4N3", "space_group": "P6_3/mmc", "property": "relaxed structure and ground state", "method": {"name": "r²SCAN", "program": "VASP 6.6.1", "in_general": "The crystal is relaxed with density functional theory in VASP, a plane-wave PAW code, using r²SCAN, a meta-GGA functional, with spin. DFT starts from a learned potential's guess (PET-MAD or PET-OMat) where that lies near the starting structure, and from the starting structure too where the guess goes far. A few collinear magnetic orders are tried wherever a moment survives, and the relaxation keeps the starting symmetry unless such an order lowers it. All this is at 0 K, for perfectly ordered crystals, without zero-point energy, spin–orbit coupling, a Hubbard U or long-range dispersion forces. VASP gives the energies, forces and stresses, and our own optimiser moves the atoms and the cell, with the stress corrected for the finite cutoff."}, "values": {"volume_Å3_per_atom": 11.24, "density_g_per_cm3": 4.81, "formation_energy_eV_per_atom": -1.646, "cohesive_energy_eV_per_atom": 6.22, "band_gap_eV": 0.0, "magnetic_order": "none"}, "structure": {"cell": {"a": 2.978, "c": 23.415}, "sites": [["Al", "2c", "1/3", "2/3", 0.25], ["Ti", "4e", 0, 0, 0.1544], ["Ti", "4f", "1/3", "2/3", 0.0539], ["N", "2a", 0, 0, 0], ["N", "4f", "1/3", "2/3", 0.6052]], "relaxed_in": "r²SCAN", "starting_structure": "a measured one from the Crystallography Open Database", "before_relaxation": {"space_group": "P6_3/mmc", "cell": {"a": 2.991, "c": 23.396}, "sites": [["Al", "2c", "1/3", "2/3", 0.25], ["Ti", "4e", 0, 0, 0.1547], ["Ti", "4f", "1/3", "2/3", 0.0542], ["N", "2a", 0, 0, 0], ["N", "4f", "1/3", "2/3", 0.605]]}}, "measured": ["Measured at an unlisted temperature: a = 2.991 Å and c = 23.396 Å (Rawn et al., Materials Research Bulletin 35, 1785, 2000; COD 1526338). The relaxed volume is 0.8% smaller. In the measured cell, the relaxed fractional coordinates put every atom within 0.01 Å of its measured place."], "notes_on_the_results": {"notes": ["Relaxed AlTi₄N₃: space group P6_3/mmc, 16 atoms in the primitive cell, 11.24 Å³ per atom, 4.81 g/cm³", "Neighbours: Al has 6 Ti at 2.82 Å and 6 Al at 2.98 Å [anticuboctahedron]. Ti1 has 3 N at 2.07 Å, 3 Al at 2.82 Å and 9 Ti (3 at 2.91 and 6 at 2.98 Å). Ti2 has 6 N (3 at 2.10 and 3 at 2.13 Å) and 12 Ti (3 at 2.91, 6 at 2.98 and 3 at 3.05 Å) [TiN₆ octahedron]. N1 has 6 Ti at 2.13 Å. N2 has 6 Ti (3 at 2.07 and 3 at 2.10 Å).", "Formation energy: −1.646 eV per atom, from fcc Al (space group Fm-3m), ω-Ti (space group P6/mmm, lower in r²SCAN than its usual form) and N₂ molecules.", "Magnetism: no moments. No lower state came from starting with parallel spins.", "Band gap (r²SCAN): none, as the valence and conduction bands overlap, by at least 0.35 eV. The density of states at the Fermi level, averaged over about 0.1 eV, is 0.15 per eV per atom."]}, "run_times": {"this_calculation": ["VASP, r²SCAN single point, 4 runs (16 atoms): from 4.3 min (36 k-points, spin-polarised, light settings) to 14 min (242 k-points, spin-polarised, light settings) on 4 vCPUs (AMD EPYC), summing to 37 min.", "The learned potential PET-OMat, finite-difference Hessian to precondition DFT's relaxation, 2 runs (16 atoms): 15 s each on 4 vCPUs.", "VASP, r²SCAN relaxation, 2 runs (16 atoms): 6.1 min (200 k-points, 3 steps) and 8.3 min (338 k-points, 2 steps) on 16 vCPUs.", "VASP, r²SCAN single point with band energies (16 atoms, 338 k-points, bands at 387 k-points): 36 min on 16 vCPUs (AMD EPYC).", "Together these used 16 vCPU-hours."]}}